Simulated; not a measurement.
{"formula": "MnB2", "space_group": "P6/mmm", "property": "relaxed structure and ground state", "method": {"name": "PBEsol", "program": "dft", "in_general": "The crystal is relaxed with density functional theory in a plane-wave PAW code, using PBEsol, a GGA functional, with spin. DFT starts from a learned potential's guess (PET-MAD or PET-OMat) where that lies near the starting structure, and from the starting structure too where the guess goes far. A few collinear magnetic orders are tried wherever a moment survives, and the relaxation keeps the starting symmetry unless such an order lowers it. All this is at 0 K, for perfectly ordered crystals, without zero-point energy, spin–orbit coupling, a Hubbard U or long-range dispersion forces."}, "structure": {"cell": {"a": 2.985, "c": 2.88}, "sites": [["Mn", "1a", 0, 0, 0], ["B", "2d", "1/3", "2/3", 0.5]], "relaxed_in": "PBEsol", "starting_structure": "a measured one from the Crystallography Open Database", "before_relaxation": {"space_group": "P6/mmm", "cell": {"a": 3.007, "c": 3.037}, "sites": [["Mn", "1a", 0, 0, 0], ["B", "2d", "1/3", "2/3", 0.5]]}}, "values": {"volume_Å3_per_atom": 7.41, "density_g_per_cm3": 5.72, "formation_energy_eV_per_atom": -0.318, "band_gap_eV": 0.0, "magnetic_order": "antiferromagnetic", "net_spin_moment_μB_per_formula_unit": 0.0, "largest_atomic_spin_moment_μB": 2.06}, "measured": ["Measured at an unlisted temperature: a = 3.007 Å and c = 3.037 Å (Acta Chemica Scandinavica, 1960; COD 9015638). The relaxed volume is 6.5% smaller."], "notes_on_the_results": {"notes": ["Relaxed MnB₂: space group P6/mmm, 3 atoms in the primitive cell, 7.41 Å³ per atom, 5.72 g/cm³", "Neighbours: Mn has 12 B at 2.25 Å and 8 Mn (2 at 2.88 and 6 at 2.99 Å). B has 3 B at 1.72 Å and 6 Mn at 2.25 Å.", "Formation energy: −0.318 eV per atom, from α-Mn (space group I-43m, taken as ferrimagnetic, unlike the real metal) and α-rhombohedral B (space group R-3m).", "Magnetism: antiferromagnetic, with no net moment. Spins are opposed in all of the Mn–Mn pairs at 2.88 Å and in none at 2.99 Å. The spins form alternating (001) layers, 2.9 Å apart. The moments within atomic spheres, whose radii are about 0.4 of each atom's shortest bond and so grow with it, are Mn ±2.06 μB.", "This is the lowest state found from 13 collinear starts. On the structure relaxed from parallel spins, rougher runs with fewer k-points give the states these energies in meV per Mn, by the share of Mn–Mn pairs that are opposed: this order (all at 2.88 Å, none at 2.97 Å and none at 5.14 Å), −47; half at 2.88 Å, none at 2.97 Å and none at 5.14 Å, −3.8; parallel (1.6 μB on Mn), 0; none at 2.88 Å, 1/3 at 2.97 Å and 2/3 at 5.14 Å (1.6 μB on Mn), +59. With each relaxed and with the full k-points, this state lies 50 meV per Mn below parallel spins. The list leaves out further states, from +144 up.", "Band gap (PBEsol): none, so it is a metal. Its electrons could fill whole bands, but these overlap the next by at least 0.93 eV. The density of states at the Fermi level, averaged over about 0.1 eV, is 0.17 per eV per atom."]}, "run_times": {"this_calculation": ["PBEsol single point, 16 runs: from 1 s (3 atoms, 12×12×12 k-mesh, light settings) to 12 s (6 atoms, 2,601 k-points, spin-polarised) on 4 vCPUs, summing to 67 s.", "PBEsol relaxation, 2 runs (spin-polarised, 5 steps): 6 s (3 atoms, 1,911 k-points) and 18 s (6 atoms, 1,029 k-points) on 4 vCPUs (AMD EPYC).", "PBEsol relaxation, 2 runs (spin-polarised, 6 steps): 12 s (6 atoms, 1,029 k-points) and 18 s (3 atoms, 11,132 k-points) on 16 vCPUs (AMD EPYC).", "PBEsol single point with band energies (6 atoms, 2,601 k-points, bands at 372 k-points, spin-polarised): 26 s on 4 vCPUs (Intel Xeon).", "Together these used 16 vCPU-minutes."]}}